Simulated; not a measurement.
{"title": "Cl* → Cl(g), at a surface Ga atom on GaAs(111)A-2×2", "sort": "desorption of a radical", "process": "epitaxy on GaAs from the vapour, or its doping, pretreatment or contamination", "equation": "Cl* → Cl(g)", "surface": "GaAs(111)A-2×2: one Ga vacancy in each 2×2 unit. It is clean but for the reacting site. The site is two bonded surface atoms (Ga and As), of which the first bears Cl and the second nothing. The step takes place at the first of those two atoms. In the equation, * marks a group on the surface.", "series": [{"series": "desorption of a radical, as the reaction changes (crystal: GaAs; face: (111)A-2×2; cover of the other sites: none; other atom's group: nothing; at a surface Ga atom)", "what_changes": "the reaction", "here": "Cl* → Cl(g)"}, {"series": "desorption of a radical, as the face changes (reaction: Cl* → Cl(g); crystal: GaAs; cover of the other sites: none; other atom's group: nothing)", "what_changes": "the face", "here": "(111)A-2×2, at a surface Ga atom"}, {"series": "desorption of a radical, as the crystal changes (reaction: Cl* → Cl(g); face: (111)A-2×2; cover of the other sites: none; other atom's group: nothing)", "what_changes": "the crystal", "here": "GaAs, at a surface Ga atom"}], "method": {"slab": "The slab has 8 atomic layers, and was built at the bulk's r²SCAN+rVV10 lattice constants. Its lowest two layers are held, as is the underside's ending of H on three dangling bonds in four. The top's reconstruction and cover were chosen, and weren't tested against others. For this record DFT relaxed all but the 33 held atoms of the slab's 103 (Ga₄₅As₄₈H₉Cl), in a periodic cell of 13.83 by 13.83 Å at 60° (1.66 nm²) that is 27.5 Å high.", "dft": "Plane-wave PAW DFT in our DFT code, with a cutoff of 510 eV (around which the plane waves fade out), a 2×2 mesh of k-points shifted from Γ by 0.5 and 0.5 of a step, Gaussian smearing of 0.02 eV and a dipole correction. Each gas is one molecule in a box, at the same cutoff. Structures were converged on r²SCAN+rVV10's own forces, to 0.03 eV/Å unless a doubt says otherwise, by our optimiser, in which a learned potential only chooses the next point. Each energy is then a single point with a search for lower electronic states, magnetic ones included. The values in HSE06-D3(BJ), rev-vdW-DF2, RPBE and ωB97M-V are such single points on r²SCAN+rVV10's structures, and not those methods' own minima or saddles. RPBE has no dispersion term, so can put a state that dispersion binds, as it does a large adsorbed molecule, far too high.", "search": "Where a state's sites or forms were searched, that was done with the potential PET-MAD (PET-MAD-S 1.6, learned from r²SCAN without spin), with D3(BJ) added. DFT relaxed the lowest few, and its lowest is given, passing over any that were seen to have split or swapped atoms. A lower form may exist.", "warnings": "The optimiser's points go through the program's interface for dynamics, which can warn of a trajectory's energy whenever the search jumps to an unrelated structure. A real change of electronic state at a given structure shows against its single point, and is then listed as a doubt."}, "known_errors": ["Too few measurements were found to check this sort of step. Against the measured barrier to methyl's desorption from GaAs(001), whose face and coverage needn't be ours, r²SCAN+rVV10 was 0.37 eV too low (19% of its size). On the same structures the error was 0.26 eV (13%) in HSE06-D3(BJ), 0.36 eV (18%) in rev-vdW-DF2, 0.74 eV (38%) in RPBE.", "On our structures, mostly of non-metals, VASP's single points repeated 133 of r²SCAN+rVV10's barriers to 0.008 eV on average (1% of their mean size), and 159 reaction energies to 0.012 eV (1%). A finer k-mesh moved such values by under 0.01 eV on average (under 1%), and by 0.17 eV at most.", "Energies are electronic ones, extrapolated to no smearing, with no zero-point, thermal or entropy terms and no spin–orbit coupling. They hold for this slab and coverage, and the slab's size wasn't varied for this case."], "values": [{"quantity": "desorption energy", "definition": "The energy that it takes to break the Ga–Cl bond and carry the radical to the gas, with the surface relaxed before and after. No path between the two was calculated.", "eV": {"r²SCAN+rVV10": 3.02, "HSE06-D3(BJ)": 2.8, "rev-vdW-DF2": 3.05, "RPBE": 2.78}, "agreement": "The slab's 3 methods with dispersion agree on the sign, and span 0.25 eV, or 8% of r²SCAN+rVV10's value. RPBE, without dispersion, has the same sign as r²SCAN+rVV10."}], "notes": ["In HSE06-D3(BJ) the total moment of the state “the surface before” doesn't fit the number of electrons, since levels are partly filled over the k-points. A state with a gap may lie lower in that method."], "states": {"about": "All of these are r²SCAN+rVV10's, unless a key names another method. An atom's number is its place in the cell, and a bonded neighbour is any atom within about 1.3 times the sum of the covalent radii, which at a saddle can be a mere contact. Atoms' moments are Hirshfeld's. A slab's gap and edges are those of the whole thin slab at its k-points, surface states and underside included, so they aren't the material's own. Those points omit Γ, so they can overstate even the slab's gap, and serve only to compare states. The dipole is the whole cell's, and is positive where its positive end is on top.", "each": [{"state": "the surface before", "formula": "Ga₄₅As₄₈H₉Cl", "forms_relaxed_by_dft": 2, "bonded_neighbours_Å": {"Ga4": "Cl103 2.21, As17 2.46, As13 2.47, As14 2.53", "Cl103": "Ga4 2.21"}, "bader_charges_e": {"Ga4": 0.93, "Cl103": -0.65}, "gap_eV": {"r²SCAN+rVV10": 0.0, "HSE06-D3(BJ)": 0.0}, "dipole_e_Å": -0.53, "positions_Å": "Ga4 9.37 3.97 18.00; As13 10.23 1.74 17.39; As14 6.94 3.98 17.30; As17 10.24 6.19 17.38; Cl103 9.27 3.98 20.21"}, {"state": "the surface after", "formula": "Ga₄₅As₄₈H₉", "forms_relaxed_by_dft": 2, "bonded_neighbours_Å": {"Ga4": "As13 2.40, As17 2.40, As14 2.49"}, "bader_charges_e": {"Ga4": 0.63}, "gap_eV": {"r²SCAN+rVV10": 1.33, "HSE06-D3(BJ)": 1.68}, "band_edges_from_the_vacuum_eV": {"r²SCAN+rVV10": {"highest_filled": -4.57, "lowest_empty": -3.23}, "HSE06-D3(BJ)": {"highest_filled": -4.68, "lowest_empty": -2.99}}, "dipole_e_Å": 0.04, "positions_Å": "Ga4 9.40 3.99 17.44; As13 10.23 1.74 17.41; As14 6.91 4.00 17.30; As17 10.23 6.24 17.41"}, {"state": "Cl in the gas", "formula": "Cl", "bonded_neighbours_Å": {"Cl1": "none"}, "bader_charges_e": {"Cl1": 0.0}, "moments_muB": {"molecule": 1.0, "Cl1": 1.0}}]}, "run_times": ["relaxations with the learned potential PET-MAD and D3(BJ), 2 runs (102 to 103 atoms): 23 to 40 s each on 8 vCPUs (AMD EPYC, Intel Xeon).", "r²SCAN+rVV10 relaxation in our DFT code, with the learned potential PET-MAD choosing the steps, 2 runs (103 atoms): 448 to 4,020 s each on 32 vCPUs (Intel Xeon).", "r²SCAN+rVV10 single point in our DFT code, with a search for lower electronic states, 2 runs (103 atoms): 338 to 360 s each on 32 vCPUs (AMD EPYC 9755, Intel Xeon).", "rev-vdW-DF2 single point in our DFT code, with a search for lower electronic states (103 atoms): 227 s on 32 vCPUs (Intel Xeon).", "RPBE single point in our DFT code, with a search for lower electronic states (103 atoms): 376 s on 32 vCPUs (Intel Xeon).", "HSE06-D3(BJ) single point in our DFT code, with a search for lower electronic states (103 atoms): 841 s on 60 vCPUs (AMD EPYC).", "r²SCAN+rVV10 relaxation in our DFT code, with the learned potential PET-MAD choosing the steps, 2 runs (102 atoms): 227 to 410 s each on 16 vCPUs (AMD EPYC, Intel Xeon).", "r²SCAN+rVV10 single point in our DFT code, with a search for lower electronic states, 2 runs (102 atoms): 571 to 788 s each on 16 vCPUs (Intel Xeon).", "rev-vdW-DF2 single point in our DFT code, with a search for lower electronic states (102 atoms): 377 s on 16 vCPUs (AMD EPYC 9755).", "RPBE single point in our DFT code, with a search for lower electronic states (102 atoms): 339 s on 16 vCPUs (AMD EPYC 9755).", "HSE06-D3(BJ) single point in our DFT code, with a search for lower electronic states (102 atoms): 1,912 s on 32 vCPUs (AMD EPYC 9755).", "ωB97M-V single point in our DFT code, with a search for lower electronic states (102 atoms): 6,812 s on 32 vCPUs (AMD EPYC 9755).", "r²SCAN+rVV10 relaxation of a molecule in our DFT code, with the learned potential PET-MAD choosing the steps (1 atoms): 79 s on 8 vCPUs (AMD EPYC).", "r²SCAN+rVV10 single point of a molecule in our DFT code, with a search for lower electronic states (1 atoms): 112 s on 8 vCPUs (AMD EPYC).", "rev-vdW-DF2 single point of a molecule in our DFT code, with a search for lower electronic states (1 atoms): 89 s on 8 vCPUs (AMD EPYC).", "RPBE single point of a molecule in our DFT code, with a search for lower electronic states (1 atoms): 29 s on 8 vCPUs (AMD EPYC).", "HSE06-D3(BJ) single point of a molecule in our DFT code, with a search for lower electronic states (1 atoms): 28 s on 8 vCPUs (AMD EPYC).", "ωB97M-V single point of a molecule in our DFT code, with a search for lower electronic states (1 atoms): 81 s on 8 vCPUs (AMD EPYC)."]}